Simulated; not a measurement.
{"formula": "PdRuO4", "space_group": "Cmmm", "property": "plasma frequency and Fermi velocity", "method": {"name": "r²SCAN", "program": "The DFT code and BoltzTraP2 26.3.1", "known_error": "In our tests on 28 metals, its plasma frequencies missed the measured ones by 13% in the median and were mostly too high, most of all in the magnets Fe and FeSn, at 1.7 and 2.6 times the measured."}, "notes": ["BoltzTraP2 interpolated the bands from 1879 irreducible k-points. The sums over the Fermi surface are at 300 K, without spin–orbit coupling. The plasma frequency is Drude's, unscreened. All electrons are taken to have one mean free path λ, which isn't calculated. Correlations that make electrons heavier are left out.", "These are the figures of the magnetic order that is given, and can change much with that order.", "The remaining notes are on the crystal's structure and ground state.", "Without a U, r²SCAN can turn an insulating oxide or halide with moments into a metal.", "r²SCAN can give a metal moments that are too large, or that the real one lacks, and can choose the wrong order."], "caution": "The crystal's structure or ground state is in some doubt; see the notes after the results.", "values": {"plasma_frequency_eV": 2.13, "rms_fermi_velocity_1e5_m_per_s": 2.49, "resistivity_times_mean_free_path_1e-16_ohm_m2": 30.2, "lowest_plasma_frequency_eV": 1.9, "highest_plasma_frequency_eV": 2.27, "resistivity_times_mean_free_path_along_best_axis_1e-16_ohm_m2": 27.4, "resistivity_times_mean_free_path_along_worst_axis_1e-16_ohm_m2": 32.2}, "structure": {"cell": {"a": 6.417, "b": 6.397, "c": 3.11}, "sites": [["Pd", "2a", 0, 0, 0], ["Ru", "2c", 0.5, 0, 0.5], ["O", "4h", 0.1975, 0, 0.5], ["O", "4i", 0, 0.3119, 0]], "relaxed_in": "r²SCAN", "starting_structure": "a calculated one from the Open Quantum Materials Database"}, "ground_state": {"method": "r²SCAN", "program": "dft", "energy_above_hull_meV_per_atom": 0, "magnetic_order": "antiferromagnetic"}, "notes_on_the_results": {"notes": ["The plasma frequency is 2.27 eV along a, 2.20 along b and 1.90 along c, with a root mean square of 2.13. On their own k-mesh, these sums have 0.30 states per eV and atom at the Fermi level.", "The resistivity times λ is 27.4 × 10⁻¹⁶ Ω m² along a, 31.4 along b and 32.2 along c, with a harmonic mean of 30.2.", "The remaining notes are on the crystal's structure and ground state.", "The ground state leaves out spin–orbit coupling, which is strong on Ru, and can change or remove the moments, and with them the order and any gap."]}, "run_times": {"this_property": ["r²SCAN single point with band energies, 9 runs (12 atoms, 9×9×9 k-mesh, spin-polarised): from 21 s (bands at 102 k-points) to 40 s (bands at 626 k-points) on 16 vCPUs (AMD EPYC), summing to 4.5 min.", "BoltzTraP2, band interpolation and Boltzmann transport, 4 runs (12 atoms, 10 bands): from 5 s (102 irreducible k-points) to 33 s (1,879 irreducible k-points) on 4 vCPUs (AMD EPYC), summing to 53 s.", "Together these used 76 vCPU-minutes."]}}